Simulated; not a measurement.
{"formula": "HgCd2Se3", "space_group": "Cc", "property": "Seebeck coefficient against doping and temperature", "of": {"carriers": "holes"}, "method": {"name": "Boltzmann equation at a constant relaxation time, on r²SCAN's bands with spin–orbit coupling and without rVV10", "program": "The DFT code and BoltzTraP2 26.3.1", "known_error": "In our tests on 18 doped crystals with gaps under 1 eV in r²SCAN, it missed 76 measured coefficients by 24 μV/K in the median, and nine in ten by under 100."}, "notes": ["BoltzTraP2 interpolated the bands from 277 k-points that symmetry leaves distinct, and misses further points near the edges by about 1 meV.", "The undoped values hang on the gap, and the coefficient above all on the assumption that electrons and holes have the same relaxation time. At 300 K they hold only for a perfect crystal, since a real one's defects can outnumber so few carriers.", "Each mass is that of one parabolic band with as many holes and the same conductivity or Seebeck coefficient. Those are of the holes alone, and count the undoped crystal's own among them.", "The values without an axis are for grains of all orientations side by side. In so low a symmetry the axes are the conductivity's principal ones, which are found anew at each doping and temperature.", "While one sign of carrier conducts, the coefficient depends on how the relaxation time changes with energy, and not on its length. The second set of values has scattering in proportion to the density of states, which in doped crystals missed measurements by more, nearly always falling short, and sometimes had the wrong sign.", "Doping only moves the Fermi level in the static crystal's bands, which is crude at 10²¹ per cm³. Phonon drag and polarons are left out, and whether the crystal can be so doped or so heated isn't calculated.", "The remaining notes are on the crystal's structure and ground state.", "With spin–orbit coupling a gap in r²SCAN+rVV10 is usually too narrow, so it needn't be nearer the real one than the gap without."], "caution": "Some of these results are doubtful; see the notes after them.", "structure": {"cell": {"a": 7.488, "b": 12.97, "c": 7.495, "beta": 109.52}, "sites": [["Hg", "4a", 0, 0.0839, 0], ["Cd", "4a", 0.0005, 0.25, 0.5007], ["Cd", "4a", 0.4986, 0.083, 0.5007], ["Se", "4a", 0.3732, 0.4159, 0.1234], ["Se", "4a", 0.3744, 0.2486, 0.627], ["Se", "4a", 0.3773, 0.0836, 0.127]], "relaxed_in": "r²SCAN+rVV10", "starting_structure": "a calculated one from the Alexandria database"}, "values": {"net_doping_per_cm3": [1e+18, 1e+19, 1e+20, 1e+21], "seebeck_coefficient_microvolt_per_K": {"300 K": [500, 304, 132, 51], "600 K": [205, 401, 222, 93], "900 K": [-134, 287, 282, 127]}, "seebeck_coefficient_with_scattering_by_density_of_states_microvolt_per_K": {"300 K": [432, 247, 85, 21], "600 K": [-371, 5, 148, 41], "900 K": [-192, -281, 61, 63]}, "seebeck_coefficient_by_axis_microvolt_per_K": {"best conducting": {"300 K": [497, 302, 131, 52], "600 K": [210, 400, 221, 93], "900 K": [-132, 290, 282, 128]}, "second": {"300 K": [501, 305, 133, 50], "600 K": [205, 402, 222, 95], "900 K": [-133, 289, 284, 129]}, "third": {"300 K": [502, 306, 132, 50], "600 K": [199, 401, 221, 90], "900 K": [-138, 281, 279, 122]}}, "conductivity_over_relaxation_time_1e18_per_ohm_m_s": {"300 K": [0.037, 0.37, 3.6, 30], "600 K": [0.058, 0.35, 3.4, 30], "900 K": [0.44, 0.42, 3.2, 29]}, "conductivity_over_relaxation_time_by_axis_1e18_per_ohm_m_s": {"best conducting": {"300 K": [0.039, 0.39, 3.7, 31], "600 K": [0.06, 0.36, 3.5, 31], "900 K": [0.45, 0.43, 3.3, 30]}, "second": {"300 K": [0.037, 0.37, 3.6, 30], "600 K": [0.058, 0.34, 3.3, 30], "900 K": [0.44, 0.42, 3.2, 29]}, "third": {"300 K": [0.036, 0.36, 3.5, 29], "600 K": [0.057, 0.34, 3.3, 29], "900 K": [0.44, 0.41, 3.1, 27]}}, "undoped_seebeck_coefficient_microvolt_per_K": {"300 K": -517, "600 K": -253, "900 K": -169}, "undoped_seebeck_coefficient_with_scattering_by_density_of_states_microvolt_per_K": {"300 K": -575, "600 K": -267, "900 K": -171}, "undoped_seebeck_coefficient_by_axis_microvolt_per_K": {"best conducting": {"300 K": -513, "600 K": -251, "900 K": -168}, "second": {"300 K": -518, "600 K": -253, "900 K": -169}, "third": {"300 K": -521, "600 K": -255, "900 K": -172}}, "undoped_conductivity_over_relaxation_time_1e18_per_ohm_m_s": {"300 K": 0.001, "600 K": 0.098, "900 K": 0.54}, "undoped_conductivity_over_relaxation_time_by_axis_1e18_per_ohm_m_s": {"best conducting": {"300 K": 0.001, "600 K": 0.1, "900 K": 0.54}, "second": {"300 K": 0.001, "600 K": 0.098, "900 K": 0.53}, "third": {"300 K": 0.001, "600 K": 0.097, "900 K": 0.53}}, "undoped_carriers_of_each_sign_per_cm3": {"300 K": 2000000000000000.0, "600 K": 2.4e+17, "900 K": 1.6e+18}, "fermi_level_below_the_valence_band_top_eV": {"300 K": [-0.08, -0.02, 0.07, 0.27], "600 K": [-0.22, -0.11, 0.03, 0.26], "900 K": [-0.34, -0.22, -0.03, 0.24]}, "conductivity_mass_in_electron_masses": {"300 K": [0.76, 0.76, 0.79, 0.93], "600 K": [0.82, 0.82, 0.84, 0.95], "900 K": [0.87, 0.88, 0.89, 0.98]}, "seebeck_mass_in_electron_masses": {"300 K": [1.1, 1.1, 1.1, 1.7], "600 K": [1.2, 1.2, 1.2, 1.6], "900 K": [1.3, 1.3, 1.4, 1.6]}, "highest_power_factor_over_relaxation_time_1e10_W_per_m_K2_s": {"300 K": 7.7, "600 K": 26, "900 K": 46}, "doping_at_that_power_factor_per_cm3": {"300 K": 1e+21, "600 K": 1e+21, "900 K": 1e+21}, "seebeck_coefficient_at_that_power_factor_microvolt_per_K": {"300 K": 51, "600 K": 93, "900 K": 127}, "with_a_coefficient_of_at_least_100_microvolt_per_K": {"highest_power_factor_over_relaxation_time_1e10_W_per_m_K2_s": {"300 K": 6.2, "600 K": 25}, "doping_at_that_power_factor_per_cm3": {"300 K": 1e+20, "600 K": 8e+20}, "seebeck_coefficient_at_that_power_factor_microvolt_per_K": {"300 K": 121, "600 K": 101}}, "gap_of_these_bands_eV": 0.37}, "ground_state": {"method": "r²SCAN+rVV10", "program": "dft", "energy_above_hull_meV_per_atom": 12, "magnetic_order": "none"}, "notes_on_the_results": {"notes": ["The undoped crystal's own electrons and holes change the coefficient by 10 μV/K or more up to 10¹⁸ per cm³ at 600 K and up to 10¹⁹ at 900 K, and the second set's often at heavier doping and lower temperature too. Those values, of which some even have their sign reversed, hang on the gap, and on giving electrons and holes the same relaxation time. r²SCAN usually makes a gap too narrow. HSE06 gives these bands a gap of 0.81 eV.", "The bands have a gap of 0.37 eV, against a gap of 0.48 eV without spin–orbit coupling.", "Within 0.3 eV of their top, the valence bands have maxima at Γ (one valley, shared by 2 bands).", "The highest power factor is sought among the dopings of 10¹⁷ to 10²¹ per cm³ that give the coefficient the carriers' own sign, and leave the Fermi level within 0.5 eV of the gap. At 300, 600 and 900 K it is still rising at one of those limits. At 300 and 600 K its coefficient is under 100 μV/K in size, so the carriers' own conduction of heat would leave a poor thermoelectric.", "The remaining notes are on the crystal's structure and ground state.", "In r²SCAN+rVV10, a gap as narrow as this crystal's is often half the real one, or less."]}, "run_times": {"this_property": ["r²SCAN single point, 2 runs (12 atoms): 16 s (3×3×3 k-mesh) and 46 s (5×5×5 k-mesh) on 4 vCPUs (AMD EPYC).", "r²SCAN single point with band energies (12 atoms, 84 k-points, bands at 136 k-points): 34 s on 16 vCPUs (AMD EPYC).", "r²SCAN single point with band energies (12 atoms, 84 k-points, bands at 5 k-points): 34 s on 4 vCPUs (AMD EPYC).", "r²SCAN+SOC single point with band energies, 4 runs (12 atoms, 63 k-points): from 43 s (bands at 19 k-points) to 1.9 min (bands at 144 k-points) on 16 vCPUs (AMD EPYC), summing to 5.2 min.", "BoltzTraP2, band interpolation and Boltzmann transport (12 atoms, 14 bands, 277 irreducible k-points): 21 s on 4 vCPUs (AMD EPYC).", "BoltzTraP2, band interpolation and search for valleys (12 atoms, 14 bands, 277 irreducible k-points): 16 s on 4 vCPUs (AMD EPYC).", "Together these used 1.7 vCPU-hours."]}}